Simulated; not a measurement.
{"formula": "SrMgH4", "space_group": "Cmc2_1", "property": "refractive index and optical absorption", "method": {"name": "r²SCAN by independent particles, moved to HSE06's gap, without excitons, local fields, phonons or spin–orbit coupling", "program": "dft", "known_error": "In our tests on 54 crystals with direct gaps over 1.2 eV, it missed the refractive index measured below the gap by 3% on average, while Abbe numbers were about a quarter too high, and absorption near the edge was often only half the measured."}, "notes": ["The onsets share the error of HSE06's gap. In our tests on 150 semiconductors to which it gave 1 to 4 eV, HSE06 missed the measured gap by 0.3 eV on average, and was up to about 1 eV too narrow in ionic ones.", "Coordinates of k are in the reciprocal axes of the conventional cell.", "The remaining notes are on the crystal's structure and ground state.", "The gap in r²SCAN is typically 20 to 30% too narrow, by our tests."], "caution": "The crystal's structure or ground state is in some doubt; see the notes after the results.", "structure": {"cell": {"a": 3.956, "b": 13.513, "c": 5.562}, "sites": [["Sr", "4a", 0, 0.1515, 0], ["Mg", "4a", 0, 0.4153, 0.0444], ["H", "4a", 0, 0.0752, 0.5733], ["H", "4a", 0, 0.3, 0.2464], ["H", "4a", 0, 0.3338, 0.7682], ["H", "4a", 0, 0.4616, 0.3858]], "relaxed_in": "r²SCAN", "starting_structure": "a calculated one from the Materials Project"}, "values": {"refractive_index_at_long_wavelengths": 1.9, "electronic_permittivity": 3.59, "refractive_index_at_589_nm": 1.96, "refractive_index_at_589_nm_by_polarisation": {"along a": 1.96, "along b": 1.97, "along c": 1.94}, "birefringence_at_long_wavelengths": 0.016, "birefringence_at_589_nm": 0.022, "abbe_number": 21, "onset_of_direct_absorption_at_1_per_μm_eV": 4.43, "onset_above_band_gap_eV": 0.73, "onset_of_direct_absorption_at_10_per_μm_eV": 4.85, "direct_absorption_at_589_nm_per_μm": 0, "efficiency_of_an_ideal_solar_cell_0.5_μm_thick_by_direct_absorption_percent": 0.0}, "ground_state": {"method": "r²SCAN", "program": "dft", "energy_above_hull_meV_per_atom": 0, "magnetic_order": "none"}, "notes_on_the_results": {"notes": ["Every transition is moved up by 0.52 eV, which makes the least direct gap 4.25 eV, as in HSE06. The band gap in HSE06 is 3.70 eV, and without phonons nothing is absorbed between the two.", "The transition across r²SCAN's least direct gap, at a point near k = (0.17, 1, 0), is weak: its Kane energy 2|p|²/m is 0.02 eV, as a mean over polarisations (0.00 along a, 0.07 along b and 0.00 along c). The first transition at that point whose mean Kane energy is 1 eV or more lies 1.24 eV higher.", "Some polarisation reaches 1 per μm at 4.40 eV, and at 4.50 eV all of them do, a spread of 0.10 eV. By axis, it is first reached at 4.50 eV along a, 4.40 eV along b and 4.44 eV along c.", "Up to 11 eV, the mean ε₂, smoothed, has peaks of 6.1 at 6.1 eV and 6.1 at 6.6 eV.", "The remaining notes are on the crystal's structure and ground state.", "Learned potentials relaxed some other structures of this formula and put them higher, and DFT didn't calculate them, so one may still be lower."]}, "run_times": {"this_property": ["HSE06 single point with band energies (12 atoms, 48 k-points, bands at 4 k-points): 12 s on 16 vCPUs (AMD EPYC).", "r²SCAN single point with independent-particle optics, 2 runs (12 atoms, 144 k-points): 11 s (1 k-point for the optics, 31 empty bands) and 66 s (44 empty bands) on 4 vCPUs (AMD EPYC).", "Together these used 8.3 vCPU-minutes."]}}